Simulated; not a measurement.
{"material": "amorphous AlNbO₄ on 4H-SiC", "family": "amorphous insulators on GaN and silicon carbide", "design": {"channel": "4H-SiC", "host": "Nb", "guest": "Al", "share": 0.5, "nitrogen": 0}, "what": "band alignment of amorphous AlNbO₄ on 4H-SiC(0001)", "method": "The line-up is the mean of 10 stacks in r²SCAN, and the insulator's edges are the median of 6 vibrating cells in dielectric-dependent PBE0. All were quenched with the learned potential PET-MAD. The channel's edges are HSE06's, with spin–orbit coupling. The code is our DFT code, but for the channel's lattice and spin–orbit shift and the permittivity, which are VASP's. The interfaces are abrupt, with no interlayer. A stack has a gap if r²SCAN gives it over 0.3 eV at its one k-point. The others are averaged in, and the barriers are unsound if they are the majority. VASP is version 6.6.1, in our patched build r9 for the channel, and our patched build r10 for the permittivity. Stacks and cells of the glass are tested by their structures, with limits of our own, and those that fail are left out of the means. A stack fails if no chain of bonds leads through its insulator, if it holds a molecule of N₂, or if it partly crystallised. A cell of the glass fails for either of the last two reasons, and also counts as partly crystallised if neighbouring cations' bond-order vectors q₆ overlap by over 0.5 on average. One with a bond between two anions is also run in r²SCAN on 2×2×2 k-points, and fails unless it has a gap of at least 0.5 eV there. Any that fail several tests are counted under only one. The method's own check against measurements was made without these tests. In 3 of the 6 cells of the glass that count, the conduction edge passes over a different number of empty levels in the snapshot than at rest, so its shift with the vibrations is partly a change of level. PET-MAD gives forces in two ways, as the gradient of its energy and by a quicker direct prediction, which needn't agree with it. The glass alone was quenched with the gradient. The stacks, and the glasses in the method's own check against measurements, were quenched with the direct forces. On average, the middles of the stacks' films are 88% as dense as the glass. The optical permittivity is from r²SCAN in VASP.", "check_against_measurements": {"summary": "Barriers for holes were compared with 18 photoemission values from three groups, mostly of simple oxides on GaN. A change of insulator within one group's values was 0.63 eV off, against 1.03 eV for predicting no change, but among the metal oxides alone it was hardly better than predicting no change. Barriers for electrons failed the same check (1.6 eV off, no better than no change), and oxynitrides, the interface's own dipole and the other properties are unchecked.", "properties": {"barrier for holes": {"bar": "missed, with an error in a change of 0.63 eV, where 0.5 was allowed and predicting no change gives 1.03", "least_change_taken_as_resolved": "0.65 eV"}}, "failed": {"barrier for electrons": "an error in a change of 1.63 eV, against a bar of 0.50 and 1.60 for predicting no change"}}, "known_limit": "Against 12 measured cases on GaN and SiC, ten of this method's conduction edges were within about 0.8 eV, as often high as low. MgO's was about 3 eV too low, and that of an oxide of Al and Ti 1.5 eV too high. So a change in the barrier for electrons between insulators was no better than predicting none.", "caveats": ["By our own rule, a cell is partly crystallised if its cations' strongest Bragg peak is over half a perfect crystal's. Glassy ones have 0.15 to 0.4 of it, and some lie between.", "The hybrid's gaps of these glasses can miss those of real films by about 2 eV either way. Silica's is 9.9 eV against a measured 8.9 (Afanas'ev and Stesmans, 2000), and MgO's barriers on GaN are 2.3 eV for holes and 0.1 for electrons, against a measured 1.2 and 2.8 (Supardan and colleagues, 2019)."], "against_photoemission": "This very pair wasn't compared. In the check's Al₂O₃ on 4H-SiC, the insulator's conduction edge over the channel's valence edge is 0.82 eV below one group's measured value, and the barrier for holes is 0.71 eV above one group's measured value. In the check's Al₂Hf₂O₇ on 4H-SiC, the insulator's conduction edge over the channel's valence edge is 0.24 eV below one group's measured value, and the barrier for holes is 1.01 eV above one group's measured value. This design may miss by another amount.", "percent_of_stacks_with_a_gap": 90.0, "channel_gap_ev": 3.137, "values": {"electron_barrier_ev": -0.022, "hole_barrier_ev": 2.765, "insulator_gap_ev": 5.881, "density_g_cm3": 3.511, "optical_permittivity": 3.348}, "standard_errors_of_sampling": {"electron_barrier_ev": 0.121, "hole_barrier_ev": 0.119, "insulator_gap_ev": 0.076, "density_g_cm3": 0.07, "optical_permittivity": 0.053}, "tests_of_the_structures": {"stacks": {"calculated": 10, "passed": 10}, "cells_of_the_glass": {"calculated": 6, "passed": 6}}, "definitions": "The barrier for holes is the channel's valence edge less the insulator's, and that for electrons is the insulator's conduction edge less the channel's. By our own rule, the glass's valence edge passes over one filled level for every 20 anions, which in oxides usually puts it 0.2 to 0.7 eV under the highest, and with nitrogen can put it further. Its conduction edge passes over up to as many empty levels that are spread over fewer than ten atoms.", "run_times": ["r²SCAN and HSE06 on the channel's crystal in our DFT code (8 atoms): 8 s on 16 vCPUs (Intel Xeon).", "melt and quench of the insulator on the channel with PET-MAD, 10 runs (282 atoms): 1,141 to 1,993 s each on 16 vCPUs (AMD EPYC).", "r²SCAN relaxation of the stack in our DFT code, 10 runs (378 atoms): 244 to 596 s each on 16 vCPUs (AMD EPYC, Intel Xeon).", "melt, quench and vibrations of the glass with PET-MAD, on its energy's gradient, 6 runs (108 atoms): 4,153 to 4,322 s each on 4 vCPUs (AMD EPYC).", "r²SCAN relaxation of the glass in our DFT code, 6 runs (108 atoms): 162 to 330 s each on 16 vCPUs (AMD EPYC, Intel Xeon).", "levels of the glass in our DFT code, once with HSE06 and twice with dielectric-dependent PBE0, 6 runs (108 atoms): 221 to 320 s each on 16 vCPUs (AMD EPYC, Intel Xeon)."]}